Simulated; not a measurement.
{"formula": "CuAuIn2S4", "space_group": "Fmm2", "property": "effective masses", "method": {"name": "r²SCAN without spin–orbit coupling or phonons, as the bare bands' conductivity masses, averaged over each edge's carriers at 300 K", "program": "The DFT code and BoltzTraP2 26.3.1"}, "notes": ["A carrier's mass is the harmonic mean over directions.", "The distance to the next band is the least at one k-point, among the states within 0.1 eV of the edge.", "The remaining notes are on the crystal's structure and ground state.", "r²SCAN puts Cu's and Ag's filled d levels too high, so such a compound's gap is typically 0.6 to 1.1 eV too narrow, and can close."], "caution": "Some of these results are doubtful; see the notes after them.", "values": {"electron_mass_mₑ": 0.24, "electron_masses_by_direction_mₑ": {"along a": 0.17, "along c": 0.25, "along b": 0.36}, "electron_density_of_states_mass_mₑ": 0.24, "effective_density_of_conduction_states_at_300_K_per_cm3": 2.9e+18, "conduction_bottom_at": "Γ", "distance_to_the_next_conduction_band_eV": 1.57, "hole_mass_mₑ": 1.9, "hole_masses_by_direction_mₑ": {"along b": 1.2, "along c": 1.7, "along a": 6.2}, "hole_density_of_states_mass_mₑ": 2.5, "effective_density_of_valence_states_at_300_K_per_cm3": 9.9e+19, "valence_top_at": "Γ", "distance_to_the_next_valence_band_eV": 0.07}, "structure": {"cell": {"a": 7.994, "b": 7.987, "c": 11.441}, "sites": [["Cu", "4a", 0, 0, 0], ["Au", "4a", 0, 0, 0.4008], ["In", "8b", 0.25, 0.25, 0.2263], ["S", "8c", 0, 0.2469, 0.0972], ["S", "8d", 0.2151, 0, 0.8612]], "relaxed_in": "r²SCAN", "starting_structure": "a calculated one from the Alexandria database"}, "ground_state": {"method": "r²SCAN", "program": "dft", "energy_above_hull_meV_per_atom": 51, "magnetic_order": "none"}, "notes_on_the_results": {"notes": ["The gap of these bands, 0.96 eV, is well under HSE06's with spin–orbit coupling, 1.76, so a light band's mass is probably too light."], "on_the_method": {"known_error": "These bands' gap is far from HSE06's, which our tests don't cover, and a light band's mass can then be off by a factor of two or more."}}, "run_times": {"this_property": ["r²SCAN single point with band energies, 2 runs (8 atoms, 128 k-points): 23 s (bands at 62 k-points) and 25 s (bands at 102 k-points) on 4 vCPUs (AMD EPYC).", "r²SCAN single point with band energies, 4 runs (8 atoms, 128 k-points): from 12 s (bands at 320 k-points) to 21 s (bands at 261 k-points) on 16 vCPUs (AMD EPYC), summing to 68 s.", "BoltzTraP2, band interpolation and Boltzmann transport (8 atoms, 4 bands, 677 irreducible k-points): 29 s on 4 vCPUs (AMD EPYC).", "Together these used 23 vCPU-minutes."]}}